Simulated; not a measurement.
{"formula": "TiCuAuAl", "space_group": "F-43m", "property": "optical response and colour of a metal", "method": {"name": "r²SCAN", "program": "dft", "known_error": "In our tests on 21 metals, its reflectance near 633 nm missed the measured one by 4 percentage points in the median, but by 19 to 28 in copper, TiN and AuAl₂, and in an earlier test by 38 in VN."}, "notes": ["The spectrum is that of independent particles, without local fields or spin–orbit coupling. The free electrons' damping isn't calculated, but taken as 0.1 eV. The transitions between bands are smeared by 0.1 eV, and their lifetimes, which would smooth peaks and dips, are left out.", "A reflectance is a flat surface's at normal incidence, and the colour is that of its mirror reflection in daylight. They and ε are means over polarisations. The film is free-standing and has that mean ε, and the sunlight is AM1.5G. The sphere is far smaller than the wavelength, and a value for a range is a mean over photon energy. The dip is the lowest clear local minimum from 390 to 750 nm, and its place is only rough.", "r²SCAN puts the filled d bands of Cu and Au too high, so any transitions from them begin too low, in a true metal by some tenths of an eV.", "The lowest plasmon is taken as the first energy at which ε₁ rises through zero with an ε₂ under 2, or under 5 if that zero is sharp. The strongest peak of energy loss can lie far higher. Over 8 eV ε₁ often grazes zero, so the plasmon can be many eV wide, and another zero could have counted. Its energy hasn't been tested against measurement."], "values": {"unscreened_plasma_energy_of_free_electrons_eV": 4.38, "lowest_plasmon_eV": 14.57, "interband_onset_eV": null, "reflectance_percent": {"450 nm": 37, "550 nm": 36, "633 nm": 42, "650 nm": 44}, "permittivity_at_633_nm": {"ε1": 1.6, "ε2": 12}, "dip_in_reflectance": {"wavelength_nm": 540, "reflectance_percent": 36}, "interband_ε2": {"0.5 eV": 8.1, "0.75 eV": 26, "1 eV": 24, "1.25 eV": 25, "1.5 eV": 20, "2 eV": 11, "3 eV": 12, "5 eV": 14}, "colour_CIELAB": {"L*": 68, "a*": 4, "b*": -1, "C*": 4}, "sunlight_absorbed_by_an_opaque_piece_percent": 51, "daylight_through_a_10_nm_film_percent": 39, "absorption_of_a_small_sphere_in_water_um2_per_um3": {"400 to 700 nm": 13, "700 to 1350 nm": 6.7}, "mean_interband_ε2_from_800_to_2500_nm": 22}, "structure": {"cell": {"a": 6.219}, "sites": [["Ti", "4a", 0, 0, 0], ["Cu", "4c", 0.25, 0.25, 0.25], ["Au", "4d", 0.75, 0.75, 0.75], ["Al", "4b", 0.5, 0.5, 0.5]], "relaxed_in": "r²SCAN", "starting_structure": "a calculated one from the Open Quantum Materials Database"}, "ground_state": {"method": "r²SCAN", "program": "dft", "energy_above_hull_meV_per_atom": 46, "magnetic_order": "none"}, "notes_on_the_results": {"notes": ["The mean ε₁ first rises through zero at 0.90 eV, but with an ε₂ of 27 that is too damped to count as a plasmon. The lowest zero that is sharp, or has little loss, is the plasmon at 14.57 eV.", "Up to 8 eV, the mean ε₂ of the transitions between bands has local peaks of 25 at 1.2 eV and 20 at 3.4 eV. It is already over 1 at 0.3 eV, the lowest energy that is looked at, so no onset is given. A clear window, in which it stays under 1 just above the plasmon, is looked for only where the plasmon lies under 5 eV.", "Between 0.5 and 5 eV, a small sphere of it in water absorbs with its most prominent peak at 2.01 eV, where its cross-section for each volume is 15 μm² per μm³ and ε is 2.3 + 11i. By 5 eV that cross-section has risen further, to 39. The sphere's plasmon needs ε₁ near −3.5 and a small ε₂."]}, "run_times": {"this_property": ["r²SCAN single point with independent-particle optics (4 atoms, 1,024 k-points, 52 bands, k·p interpolation between the k-points): 21 s on 4 vCPUs (AMD EPYC)."]}}